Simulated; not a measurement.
{"formula": "Pt2PdAl", "space_group": "Fmmm", "property": "surface energy and work function", "of": {"face": "(1 1 1)", "termination": "Pd, with PtAl at 0.22 Å beneath it as cut"}, "method": {"name": "r²SCAN on a slab", "program": "dft", "known_error": "In our r²SCAN tests, work functions were 0.2 eV too low on average and up to 0.7 (37 faces of 16 crystals), and five elements' mean surface energies within 21% of measurement; compounds' are untested."}, "notes": ["The surface stress is rough: in our test on one face of a metal, it went from 0.8 to 1.9 N/m with the mesh and the thickness.", "The cut breaks 15.3 Pt–Al (2.71 to 3.04 Å), 15.3 Pt–Pd (2.75 to 2.79 Å), 7.6 Pd–Al (2.53 Å), 7.6 Pt–Pt (2.78 Å) and 3.8 Pd–Pd (3.08 Å) bonds per nm², for the two new faces together.", "The slab is bare and stoichiometric. A learned potential (PET-OMat) chose its cut and starting positions, from which r²SCAN relaxed it. A reconstruction may have been missed, and no other thickness was tried.", "The values leave out spin–orbit coupling."], "structure": {"cell": {"a": 7.648, "b": 7.71, "c": 7.958}, "sites": [["Pt", "8f", 0.25, 0.25, 0.25], ["Pt", "8h", 0, 0.2044, 0], ["Pd", "8g", 0.2987, 0, 0], ["Al", "8i", 0, 0, 0.2477]], "relaxed_in": "r²SCAN", "starting_structure": "a calculated one from the Alexandria database", "slab": {"atoms": 24, "thickness_A": 13.5, "surface_cell": {"a": 5.43, "b": 5.52, "gamma": 119.2}}}, "values": {"surface_energy_J_per_m2": 1.69, "work_function_eV": 4.99, "tensile_surface_stress_averaged_over_directions_N_per_m": 2.4, "outer_atoms_move_out_from_slab_middle_A": {"Pd": -0.04}}, "ground_state": {"method": "r²SCAN", "program": "dft", "energy_above_hull_meV_per_atom": 3, "magnetic_order": "none"}, "notes_on_the_results": {"notes": ["Another cut of this face gives 1.76 J/m²."]}, "run_times": {"this_property": ["The learned potential PET-OMat, first guess at the structure, which DFT may not use (8 atoms): 9 s on 4 vCPUs (AMD EPYC).", "The learned potential PET-OMat, screening and relaxations of candidate slabs, 3 runs (at most 112 atoms): from 26 s (1 face) to 3.5 min (12 faces) on 16 vCPUs, summing to 4.8 min.", "r²SCAN relaxation in a fixed cell, 6 runs (24 atoms, 49 k-points, cell with vacuum): from 35 s (4 steps) to 80 s (5 steps) on 16 vCPUs (Intel Xeon), summing to 5.8 min.", "r²SCAN single point, 9 runs: from 21 s (8 atoms, 1,700 k-points) to 65 s (24 atoms, 100 k-points, cell with vacuum) on 16 vCPUs (Intel Xeon), summing to 6.6 min.", "Together these used 4.6 vCPU-hours.", "These runs were for 6 cuts of its faces together."]}}